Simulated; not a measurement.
{"formula": "NaAgZr2F11", "space_group": "P-1", "property": "magnetic ordering temperature, exchange couplings and magnons", "method": {"name": "r²SCAN fit to collinear orders' energies, with a classical Monte Carlo", "program": "The DFT code and UppASD 6.0.2", "known_error": "Our tests had too few crystals with such spins to give its error."}, "notes": ["These values belong to the calculated collinear order, which may well not be the real one, and another order would have others.", "The couplings are from the energies of collinear orders, with the relaxed crystal held. 14 runs were made, in cells of up to 30 atoms. The k-meshes have 24 points.", "The model leaves out anisotropy, which can hold a collinear order against a small gain.", "The Curie–Weiss temperature is much rougher than an ordering temperature, and can have the wrong sign where couplings compete.", "A coupling's neighbours are the number of such pairs that an atom of its first site has, on average.", "With the same couplings, quantum spins S would have mean-field and Curie–Weiss temperatures (S + 1)/S times as large as these classical ones.", "The remaining notes are on the crystal's structure and ground state.", "r²SCAN can choose the wrong magnetic order, or give one to a crystal that really has none."], "caution": "Some of these results are doubtful; see the notes after them.", "structure": {"cell": {"a": 5.563, "b": 5.894, "c": 7.83, "alpha": 111.41, "beta": 95.78, "gamma": 105.88}, "sites": [["Na", "1a", 0, 0, 0], ["Ag", "1g", 0, 0.5, 0.5], ["Zr", "2i", 0.4906, 0.2631, 0.7695], ["F", "1f", 0.5, 0, 0.5], ["F", "2i", 0.2236, 0.9351, 0.7385], ["F", "2i", 0.2744, 0.5089, 0.3413], ["F", "2i", 0.2248, 0.8069, 0.1163], ["F", "2i", 0.2029, 0.3566, 0.6615], ["F", "2i", 0.3568, 0.3395, 0.0265]], "relaxed_in": "r²SCAN", "starting_structure": "a measured one from the Crystallography Open Database"}, "values": {"curie_temperature_K": null, "mean_field_temperature_K": null, "curie_weiss_temperature_K": 0.92, "model_keeps_the_order": false, "magnon_bandwidth_meV": null, "mean_spins_with_what_they_induce_μB": {"Ag": 1.0}, "chief_couplings": [{"pair": "Ag–Ag", "distance_Å": 5.56, "neighbours": 2, "J_meV": -0.11}, {"pair": "Ag–Ag", "distance_Å": 5.89, "neighbours": 2, "J_meV": 0.0}, {"pair": "Ag–Ag", "distance_Å": 6.91, "neighbours": 2, "J_meV": 0.22}, {"pair": "Ag–Ag", "distance_Å": 7.83, "neighbours": 2, "J_meV": 0.0}, {"pair": "Ag–Ag", "distance_Å": 7.9, "neighbours": 2, "J_meV": 0.0}, {"pair": "Ag–Ag", "distance_Å": 8.16, "neighbours": 2, "J_meV": 0.0}, {"pair": "Ag–Ag", "distance_Å": 9.14, "neighbours": 2, "J_meV": 0.0}]}, "ground_state": {"method": "r²SCAN", "program": "dft", "energy_above_hull_meV_per_atom": 26, "magnetic_order": "ferromagnetic", "kind_of_order_is_decided_in_this_method": false}, "notes_on_the_results": {"notes": ["They are fitted to E = −Σ J e·e over pairs of unit vectors, so a positive J favours parallel spins. There are 7 couplings, out to 9.1 Å, which take in those of longer bonds. They have as many terms as there are energies, so nothing tests the fit. Divalent silver is like divalent copper, for which KCuF₃ came out over four times too warm, and it has hardly been tested here. One of the orders lies 0.21 meV per spin below the calculated order.", "All of one atom's couplings add up to: Ag +0.24 meV.", "Cooled in UppASD, the model ends in another collinear order, 0.21 meV per spin below this order. That gain is 64.0% of the cooled state's energy. In that state the Ag–Ag pairs at 5.56 Å that are parallel in this order have a mean cosine of −1.00, and the Ag–Ag pairs at 9.14 Å that are parallel in this order have a mean cosine of −1.00.", "In a classical Monte Carlo (UppASD) the cooled state orders at 1.3 K, against 2.6 K in mean field. Since that state isn't the collinear order that was calculated, neither of its temperatures is given as a value.", "The remaining notes are on the crystal's structure and ground state.", "The crystal's relaxation moved far from the starting structure.", "The magnetic order is undecided, since the lowest states are too close to rank with confidence.", "Without a U, the gap in r²SCAN of a compound with moments on an open d shell can be several times too narrow."]}, "run_times": {"this_property": ["r²SCAN single point, 14 runs (30 atoms, 24 k-points, spin-polarised): 9 to 15 s each on 16 vCPUs (AMD EPYC), summing to 2.9 min.", "UppASD, classical Heisenberg Monte Carlo temperature scan with the model's ground state (1 spin and 7 couplings per cell, supercells of some thousands of spins): 19 s on 16 vCPUs (Intel Xeon).", "Together these used 51 vCPU-minutes."]}}